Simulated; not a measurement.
{"formula": "NaTi2O2(AsO4)", "space_group": "C2/c", "property": "orbital make-up of the electronic states", "method": {"name": "r²SCAN, with Löwdin's projections of the states", "program": "our DFT code", "known_error": "In our tests on 61 crystals, our DFT code and VASP agreed within 0.05 eV on a centre and 1 point on a share nine times in ten, but another choice of orbitals often changes a share by 10 to 60% of itself, and typically moves a centre by 0.1 eV, or by 0.3 for an early metal's d and 0.7 for a metal's p."}, "notes": ["Our DFT code projects the states on free atoms' orbitals, made orthogonal by Löwdin's method, and our own script averages over energy, so counts and shares are approximate.", "A shell's centre is the mean energy of the middle 80% of its filled states, over all its element's atoms, and its marks are the means around their 10% and 90% points. Its count includes its share of the bonds, so a formally empty shell has one too.", "What a shell has below the lowest energy that is counted, as in the 2s bands of N, O and F, is left out, so its count can be short.", "Energies are from the valence-band top, and states are counted down to −12 eV, or −17 for As 4s. A shell may have gaps between its marks, so its centre is a mean and needn't be a level. Weight in a distant band can pull a mark far out, and the centre too.", "The shares of the highest filled and the lowest empty state are means over any states that are degenerate with them. Those within 0.3 eV can differ, since a flatter band nearby can outweigh that state.", "The rest of the states lies in shells that aren't named, such as most elements' outer s, or in no orbital, as between the atoms. Most metals' empty p shells aren't projected on, so their neighbours' counts and shares take in part of that weight.", "The remaining notes are on the crystal's structure and ground state.", "In a wide-gap oxide of Ti, V, Nb, Ta, Mo or W, the gap in r²SCAN is typically 0 to 15% below the measured edge of absorption, by our tests."], "values": {"filled_shells": {"Ti 3d": {"electrons_per_atom": 2.0, "centre_eV": -3.36, "lower_mark_eV": -4.8, "upper_mark_eV": -1.8}, "As 4s": {"electrons_per_atom": 1.4, "centre_eV": -6.82, "lower_mark_eV": -9.4, "upper_mark_eV": -0.3}, "As 4p": {"electrons_per_atom": 1.6, "centre_eV": -4.12, "lower_mark_eV": -5.2, "upper_mark_eV": -0.4}, "O 2p": {"electrons_per_atom": 4.9, "centre_eV": -2.87, "lower_mark_eV": -4.9, "upper_mark_eV": -1.4}}, "shares_within_0.3_eV_of_the_valence_band_top_percent": {"O 2p": 57, "As 4s": 18, "As 4p": 15, "Ti 3d": 6, "the rest": 4}, "shares_within_0.3_eV_of_the_conduction_band_bottom_percent": {"Ti 3d": 84, "O 2p": 9, "As 4p": 3, "the rest": 3}, "shares_of_the_highest_filled_state_percent": {"O 2p": 59, "As 4s": 19, "As 4p": 15, "Ti 3d": 4, "the rest": 3}, "shares_of_the_lowest_empty_state_percent": {"Ti 3d": 86, "O 2p": 6, "As 4p": 4, "the rest": 3}}, "structure": {"cell": {"a": 10.814, "b": 9.147, "c": 5.95, "beta": 108.23}, "sites": [["Na", "4e", 0, 0.1008, 0.25], ["Ti", "8f", 0.2191, 0.4027, 0.2238], ["As", "4e", 0, 0.7408, 0.25], ["O", "8f", 0.1002, 0.1273, 0.6674], ["O", "8f", 0.1283, 0.2473, 0.0968], ["O", "8f", 0.1802, 0.4605, 0.49]], "relaxed_in": "r²SCAN", "starting_structure": "a calculated one from the Alexandria database"}, "ground_state": {"method": "r²SCAN", "program": "our DFT code", "energy_above_hull_meV_per_atom": 72, "magnetic_order": "none"}, "run_times": {"this_property": ["Our DFT code, r²SCAN single point with density of states (20 atoms, 80 k-points, 640-point k-mesh for the density of states): 28 s on 16 vCPUs (AMD EPYC)."]}}